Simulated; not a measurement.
{"formula": "BaF2", "space_group": "Fm-3m", "property": "the optical frequencies, with the atoms that move in each", "method": {"name": "lattice dynamics at Γ, starting from the crystal as relaxed in HSE06+D3", "program": "our DFT code", "run_in": "HSE06+D3", "as_run": ["Our DFT code calculated the vibrations at Γ by perturbation theory in HSE06+D3, for the relaxed crystal."], "in_general": "The harmonic frequencies at the zone centre of the primitive cell are calculated in the ground state's own method and magnetic order, for a metal or an insulator. They leave out the longitudinal shift, anharmonicity and the rest of the zone, so they can't show that a crystal is stable. Against 15 or more crystals' measurements, r²SCAN's and HSE06's highest frequency was typically 2 or 3% off, more if soft. Our DFT code gives the force constants, or VASP the forces on displaced atoms, from which our own scripts take them. The scripts impose the crystal's symmetry and the acoustic sum rule, and find the modes."}, "notes": ["Our DFT code calculated the vibrations at Γ by perturbation theory in HSE06+D3, for the relaxed crystal."], "values": {"lowest_optical_vibration_at_Γ_in_cm⁻¹": 186, "highest_vibration_at_Γ_without_the_longitudinal_shift_in_cm⁻¹": 248}, "structure": {"cell": {"a": 6.149}, "sites": [["Ba", "4a", 0, 0, 0], ["F", "8c", 0.25, 0.25, 0.25]], "relaxed_in": "HSE06+D3", "starting_structure": "a measured one from the Crystallography Open Database"}, "notes_on_the_results": {"notes": ["Optical vibrations at Γ in cm⁻¹, each with the element that has the largest share of its kinetic energy: 186 (×3, 78% F), 248 (×3, 100% F). In a polar crystal these are the transverse frequencies.", "Each element's frequency in cm⁻¹, if one of its atoms moved in every primitive cell, all in step, with the other atoms held, as a root mean square over sites and directions: Ba 87 and F 210. The root mean square of all the frequencies at Γ, with the three acoustic ones as zero, is 179 cm⁻¹."]}, "run_times": {"this_calculation": ["Our DFT code, HSE06+D3 DFPT Γ-point phonons with their ground state (3 atoms, 6×6×6 k-mesh): 70 s on 16 vCPUs (Intel Xeon)."]}}